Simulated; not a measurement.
{"formula": "Ca2MnPt3Ga4", "space_group": "P-4m2", "property": "electric field gradients and quadrupole couplings", "method": {"name": "r²SCAN", "program": "dft", "known_error": "These runs use the DFT code's usual PAW data, as the ground state did."}, "notes": ["The gradients are for atoms at rest. Vzz is the tensor's principal value of largest size. A coupling is the size of eQVzz/h, for the isotope's tabulated quadrupole moment Q (Stone, IAEA, INDC(NDS)-0833, 2021). A site's number counts its element's sites in the structure's order.", "Spin–orbit coupling is left out, which can move the gradients at and beside Pt. In our tests it moved some heavy elements' by next to nothing, and Bi's in Bi₂Se₃ by over half.", "The remaining notes are on the crystal's structure and ground state.", "r²SCAN can give a metal moments that are too large, or that the real one lacks, and can choose the wrong order."], "caution": "Some of these results are doubtful; see the notes after them.", "structure": {"cell": {"a": 4.125, "c": 11.004}, "sites": [["Ca", "2g", 0, 0.5, 0.2526], ["Mn", "1a", 0, 0, 0], ["Pt", "1b", 0.5, 0.5, 0], ["Pt", "2g", 0, 0.5, 0.6338], ["Ga", "1c", 0.5, 0.5, 0.5], ["Ga", "1d", 0, 0, 0.5], ["Ga", "2g", 0, 0.5, 0.8609]], "relaxed_in": "r²SCAN", "starting_structure": "a calculated one from the Alexandria database"}, "values": {"sites": {"Ca": {"Vzz_1e21_V_per_m2": 1.72, "asymmetry": 0.28, "isotope": "43Ca", "quadrupole_coupling_size_MHz": 1.69, "highest_NQR_line_MHz": 0.36}, "Mn": {"Vzz_1e21_V_per_m2": 2.13, "asymmetry": 0.11, "isotope": "55Mn", "quadrupole_coupling_size_MHz": 17.0, "highest_NQR_line_MHz": 5.08}, "Pt1": {"Vzz_1e21_V_per_m2": 4.83, "asymmetry": 0.25, "Vzz_axis": "along c"}, "Pt2": {"Vzz_1e21_V_per_m2": -10.8, "asymmetry": 0.11, "Vzz_axis": "along c (towards a neighbouring Ga)"}, "Ga1": {"Vzz_1e21_V_per_m2": -2.84, "asymmetry": 0.27, "isotope": "69Ga", "quadrupole_coupling_size_MHz": 11.7, "highest_NQR_line_MHz": 5.94}, "Ga2": {"Vzz_1e21_V_per_m2": -2.35, "asymmetry": 0.06, "isotope": "69Ga", "quadrupole_coupling_size_MHz": 9.73, "highest_NQR_line_MHz": 4.87}, "Ga3": {"Vzz_1e21_V_per_m2": -4.65, "asymmetry": 0.36, "isotope": "69Ga", "quadrupole_coupling_size_MHz": 19.2, "highest_NQR_line_MHz": 9.82}}}, "ground_state": {"method": "r²SCAN", "program": "dft", "energy_above_hull_meV_per_atom": 28, "magnetic_order": "antiferromagnetic"}, "notes_on_the_results": {"notes": ["At Pt1, a coarser mesh of k-points changes the gradient by 10%.", "At Pt2, a coarser mesh of k-points changes the gradient by 5%.", "By Löwdin's projections in the DFT code, Pt1's d orbitals hold 9.01 electrons, and dxy + dx²−y² − (dxz + dyz)/2 − dz² is −0.01, with z along the axis of Vzz; Pt2's d orbitals hold 9.05 electrons, and dxy + dx²−y² − (dxz + dyz)/2 − dz² is +0.04, with z along the axis of Vzz. These counts move charge from anions to cations, so they compare only between sites with like neighbours, and to about 0.03 electron. A positive imbalance makes Vzz more positive, but uneven p orbitals, which aren't counted, often outweigh it.", "The gradient at Pt1 and Pt2 is what is left of large parts that cancel.", "At Ca, Mn, Ga1, Ga2 and Ga3, a coarser mesh of k-points may change the gradient by up to a quarter, or by 0.04 × 10²¹ V/m² where it is small.", "We haven't compared a gradient at Pt1 and Pt2 with measurement, so the known error doesn't cover it.", "The gradients are those of the magnetic state, whose order, uneven filling of the orbitals or slight distortion can give a site a gradient or an asymmetry that the structure's symmetry forbids. Where it makes a site's atoms differ, the largest is given. Vzz runs from −10.8 to −10.3 at Pt2, from +1.62 to +1.72 at Ca and from −4.65 to −3.99 at Ga3. An NQR line leaves out the hyperfine field of that order, which would split it.", "The remaining notes are on the crystal's structure and ground state.", "In its magnetic order, a distortion strains the crystal by up to 0.3% and shifts atoms by up to 0.01 Å, which is averaged out in the structure that is given."]}, "run_times": {"this_property": ["r²SCAN single point with electric field gradients (20 atoms, 520 k-points, spin-polarised): 6.3 min on 16 vCPUs (Intel Xeon).", "r²SCAN single point with electric field gradients on a coarser k-mesh as a check (20 atoms, 240 k-points, spin-polarised): 3.0 min on 16 vCPUs (Intel Xeon).", "r²SCAN single point (20 atoms, 240 k-points, spin-polarised): 2.4 min on 16 vCPUs (AMD EPYC).", "Together these used 3.2 vCPU-hours."]}}